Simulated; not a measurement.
{"formula": "Rb2TbScTe4", "space_group": "P2/m", "property": "point defect", "of": {"defect": "Fe on Sc's site"}, "method": {"name": "HSE06 supercell at one k-point, with the atoms held where r²SCAN+rVV10 left them after a search in PBEsol, and corrected for its size", "program": "VASP 6.6.1, with our DFT code for the band gap and the permittivities, and pydefect 0.10.1 for the correction", "known_error": "Twelve levels of V to Ni in five semiconductors, none an oxide or halide, lay 0.2 eV too near the valence band on average and up to 0.75."}, "notes": ["Charges from +3 to −3 were calculated, in a supercell of 48 atoms whose images lie 9.8 Å apart. There, at one mean-value k-point, away from Γ, VASP relaxed 37 defect structures with PBEsol, and then, with r²SCAN+rVV10, the best at each charge that the defect held. A relaxation stops, often at its first step in the second functional, once it is predicted to gain under 4 meV more in the first or 8 meV in the second, and that gain is counted. One that runs out of steps may have up to 50 meV left. The size correction (after Kumagai and Oba) uses a static permittivity of 7.8 to 15.7 by axis.", "Where Fe has a partly filled d or f shell, its levels are less sure, since its structures and spins come from semilocal functionals, and a hybrid too can misplace such a shell.", "Only the nearest neighbours are listed, so longer bonds may be left out.", "The remaining notes are on the crystal's structure and ground state.", "Tb is calculated as trivalent, with its 4f electrons held in the core, so their moment and levels are left out. Its PAW file is pslibrary's, regenerated with an added f projector that was set by agreement with VASP.", "The gap in r²SCAN+rVV10 is typically 20 to 30% too narrow, by our tests."], "structure": {"cell": {"a": 7.626, "b": 4.399, "c": 8.792, "beta": 106.77}, "sites": [["Rb", "1a", 0, 0, 0], ["Rb", "1e", 0.5, 0.5, 0], ["Tb", "1f", 0, 0.5, 0.5], ["Sc", "1g", 0.5, 0, 0.5], ["Te", "2m", 0.2438, 0, 0.6996], ["Te", "2n", 0.2789, 0.5, 0.3059]], "relaxed_in": "r²SCAN+rVV10", "starting_structure": "a calculated one from the Alexandria database"}, "values": {"host_band_gap_eV": 1.72, "stable_charges": [0, -1], "transition_levels": [{"charges": "0/-1", "above_valence_band_eV": 0.4, "below_conduction_band_eV": 1.32}]}, "ground_state": {"method": "r²SCAN+rVV10", "program": "our DFT code", "energy_above_hull_meV_per_atom": 8, "magnetic_order_without_4f_moments": "none"}, "notes_on_the_results": {"notes": ["VASP then ran HSE06 on five of the defect's structures and on the perfect cell, with the atoms held. Those are the states that were stable in r²SCAN or might become so, with any other spin that lay lowest in PBEsol but that neither of the two could hold, and the hybrid hasn't tested any other charge. The valence-band top is the perfect cell's highest level, moved by r²SCAN's step from its k-point to the true top, and the gap of 1.7 eV is HSE06's by our DFT code. Spin–orbit coupling is left out, and may narrow that gap by up to a few tenths of an eV. The 4f electrons of Tb are held in the core, so any band edge, level or trapping that they would bring is left out.", "As the Fermi level rises through the gap, the defect's charge goes from 0 to −1. (0/−1) lies 0.40 eV above the valence-band top and 1.32 eV below the conduction-band bottom. No positive state was found to be stable in the gap (though the crossing (+1/0) lies only 0.47 eV inside the valence band).", "Counting from the valence-band top, the study from r²SCAN+rVV10's energies, in the same gap, has (0/−1) at 0.72 eV.", "At a charge of −1, with four unpaired electrons and 95% of the atoms' spin on one Fe, it has 6 Te at 2.96 Å, where Sc had 6 Te at 2.99 Å. At a charge of 0, with five unpaired electrons and 86% of the atoms' spin on one Fe, it has 6 Te at 2.88 Å, where Sc had 6 Te at 2.99 Å.", "In HSE06 some of the charge is in a band at a charge of −2 and −3, so those are left out."]}, "run_times": {"this_property": ["Our DFT code, r²SCAN single point, 2 runs (8 atoms): 7 s (36 k-points) and 17 s (140 k-points) on 4 vCPUs (Intel Xeon).", "Our DFT code, r²SCAN single point with band energies (8 atoms, 36 k-points, bands at 96 k-points): 14 s on 16 vCPUs (Intel Xeon).", "Our DFT code, r²SCAN single point with band energies, 2 runs (8 atoms): 12 s (36 k-points, bands at 21 k-points) and 13 s (72 k-points, bands at 4 k-points) on 4 vCPUs (Intel Xeon).", "Our DFT code, HSE06 single point with band energies (8 atoms, 48 k-points, bands at 1 k-point): 1.9 min on 16 vCPUs (Intel Xeon).", "Our DFT code, r²SCAN DFPT Γ-point phonons, permittivity and Born charges with their ground state (8 atoms, 80 k-points, 384-point k-mesh for the field's response in a reduced basis, 672-point k-mesh for the sum of the electric susceptibility): 9.0 min on 16 vCPUs (Intel Xeon).", "pydefect, finite-size charge corrections, 47 runs: 2 to 5 s each on 4 vCPUs, summing to 2.1 min.", "Its runs, timed or not, include those on the perfect crystal, and the semilocal search for the defect's structures."]}}